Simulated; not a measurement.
{"formula": "SrAl2Sb2O7", "space_group": "R32", "property": "Mössbauer parameters", "of": {"nucleus": "121Sb"}, "method": {"name": "r²SCAN", "program": "dft", "known_error": "In our tests its isomer shifts missed 16 measured ones by 0.5 mm/s on average, and its quadrupole couplings missed 83 measured ones of various elements, three of them Sb's, by 10% in the median."}, "notes": ["The parameters are for atoms at rest. Velocities are for the γ ray of 37.13 keV. The coupling is eQVzz, for the ground level's tabulated quadrupole moment Q of −543 mb (Stone, IAEA, INDC(NDS)-0833, 2021).", "The isomer shift is against InSb, from the density at the nucleus by a straight line that is fitted to the measured shifts of 16 sites. In our tests that line put InSb itself at +0.47 mm/s, and not at zero. How well it ranks similar crystals hasn't been tested.", "Spin–orbit coupling is left out, which can move the gradients at and beside Sb. In our tests it moved some heavy elements' by next to nothing, and Bi's in Bi₂Se₃ by over half.", "The remaining notes are on the crystal's structure and ground state.", "The gap in r²SCAN is typically 20 to 30% too narrow, by our tests."], "structure": {"cell": {"a": 5.36, "c": 23.355}, "sites": [["Sr", "3a", 0, 0, 0], ["Al", "6c", 0, 0, 0.4263], ["Sb", "6c", 0, 0, 0.2214], ["O", "3b", 0, 0, 0.5], ["O", "18f", -0.0002, 0.613, 0.0672]], "relaxed_in": "r²SCAN", "starting_structure": "a calculated one, made by putting other elements into a structure from the Materials Project or the Crystallography Open Database and relaxing it with the learned potential PET-OMat"}, "values": {"sites": {"Sb": {"isomer_shift_mm_per_s": -1.88, "quadrupole_coupling_mm_per_s": 15.15, "Vzz_1e21_V_per_m2": -34.6, "asymmetry": 0, "Vzz_axis": "along c"}}}, "ground_state": {"method": "r²SCAN", "program": "dft", "energy_above_hull_meV_per_atom": 25, "magnetic_order": "none"}, "notes_on_the_results": {"notes": ["By Löwdin's projections, Sb's valence shell holds 1.57 s and 1.93 p electrons, of which the p orbital along the axis of Vzz holds 0.89 electrons, and the two across it 0.52 each on average. These counts move charge from anions to cations, so they compare only between sites with like neighbours, and to about 0.03 electron. In our tests such counts followed large changes of a gradient, but not always those of about 10%. In a few test crystals an s electron was worth about −19 mm/s of shift, and a p electron +1."]}, "run_times": {"this_property": ["r²SCAN single point with electric field gradients (12 atoms, 196 k-points): 10 s on 4 vCPUs (AMD EPYC).", "r²SCAN single point (12 atoms, 196 k-points): 15 s on 4 vCPUs (AMD EPYC).", "Together these used 1.7 vCPU-minutes."]}}